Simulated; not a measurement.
{"material": "amorphous Ga₅₀Sn₅₀ oxide", "family": "amorphous oxide semiconductors", "design": {"base": "Sn", "second": "Ga", "second_percent": 50, "third": null, "third_percent": 0, "fourth": null, "fourth_percent": 0}, "nominal_atomic_percent": {"Ga": 18.18, "O": 63.64, "Sn": 18.18}, "method": "One cell of this glass, which learned potentials quenched from the melt and DFT then relaxed. One cell's values scatter about the glass's. Springs kept the hot anions from pairing. So fast a quench leaves more disorder than a real glass has, and the composition may really crystallise or unmix. VASP then calculated the cells in r²SCAN+rVV10 at one k-point, without spin. A cell counts as relaxed if no force is over 0.15 eV/Å. A learned potential proposes how the ions follow a strain or a field, and directions in which it slides are pinned. That can leave one cell's modulus a fifth too high. The moduli are Voigt's averages, an upper bound. Neighbours are counted within 1.32 times the cation's usual distance to its three nearest anions, and their means are over the cations. The mean bond length averages each kind of bond's median. The formation energy is from the elements' crystals and molecules, whose runs had their own cutoff and k-meshes, with no correction. The electrons' responses are plain r²SCAN's. ε∞ is from our DFT code, by perturbation theory on a 3×3×3 mesh, with the cells as VASP had relaxed them. The ions' part of κ is VASP's, with Born charges from a finite field at one k-point. The spectrum is VASP's, of independent electrons on a 3×3×3 mesh, with the empty bands raised by HSE06's shift. Tauc's line is fitted where α is 30,000 to 200,000 per cm, and no gap is given where it ends well below the cells' lowest transitions. The index is at 633 nm, from our DFT code's ε∞, with that spectrum's dispersion.", "check_against_measurements": {"summary": "Against measurements on dense films and bulk glasses of oxides and oxynitrides, this method's mean error, and its root-mean-square error in a change, were: density 1% low and 5% (45 cases); Young's modulus 18% low and 21% (29 cases); index 1% high and 3% (34 cases); dielectric constant κ 3% low and 37% (76 cases); Tauc gap 13% low and 23% (31 cases, and 1 with no value). Over amorphous materials of all sorts, they were 1% high and 2% for 50 bond lengths, and 1% high and 13% for 53 coordination numbers. No formation energy or thermal conductivity was compared. Those cases had ε∞ from VASP's finite field at one k-point, so the index and κ with our DFT code's ε∞ haven't been compared with measurements.", "properties": {"density": {"bar": "met", "least_change_taken_as_resolved": "12%"}, "Young's modulus": {"bar": "missed, with an error in a change of 21% (23% among films), against a bar of 11% and 64% for predicting no change", "least_change_taken_as_resolved": "26%"}, "refractive index": {"bar": "missed, with an error in a change of 4.1% among films, against a bar of 3.5% and 19% for predicting no change", "least_change_taken_as_resolved": "7%"}, "dielectric constant κ": {"bar": "missed, with an error in a change of 37% (45% among films), against a bar of 15% and 90% for predicting no change", "least_change_taken_as_resolved": "57%"}, "mean bond length": {"bar": "missed, with an error in a change of 2.7% among films, against a bar of 2% and 22% for predicting no change", "least_change_taken_as_resolved": "4%"}, "mean coordination number": {"bar": "missed, with an error in a change of 13% (15% among films), against a bar of 10% and 69% for predicting no change", "least_change_taken_as_resolved": "17%"}}}, "atoms_in_the_cell": {"Ga": 18, "O": 63, "Sn": 18}, "density_g_per_cm3": 6.073, "youngs_modulus_gpa": 136.431, "mean_coordination": 5.389, "mean_bond_length_angstrom": 1.994, "formation_energy_ev_per_atom": -1.851, "static_dielectric_constant": 12.943, "refractive_index": 2.063, "tauc_gap_ev": 2.534, "bulk_modulus_gpa": 112.658, "shear_modulus_gpa": 52.548, "electronic_dielectric_constant": 4.074, "hse06_gap_between_levels_at_gamma_ev": 2.394, "failures": [], "structure_from_the_learned_potential": {"cubic_cell_side_angstrom": 10.643, "positions_angstrom": {"Ga": [[9.526, 10.562, 1.941], [8.643, 8.81, 4.797], [2.161, 5.714, 6.715], [1.628, 0.183, 7.736], [8.214, 3.442, 8.699], [1.189, 10.035, 10.606], [9.602, 8.076, 10.587], [10.239, 5.876, 5.412], [5.661, 1.119, 9.341], [1.878, 1.715, 2.472], [1.421, 8.227, 2.057], [6.642, 9.983, 6.777], [6.683, 5.811, 10.172], [0.668, 7.68, 8.23], [6.63, 1.952, 5.354], [6.632, 10.334, 3.377], [4.028, 4.037, 5.075], [1.497, 2.915, 6.095]], "O": [[3.01, 2.49, 4.986], [5.972, 7.003, 0.839], [10.438, 5.117, 3.679], [10.271, 9.763, 5.214], [3.583, 6.94, 6.647], [9.086, 2.123, 7.791], [5.229, 8.785, 7.179], [0.172, 1.035, 2.78], [7.99, 3.163, 4.594], [7.857, 0.569, 5.737], [5.852, 3.536, 6.177], [4.912, 10.03, 10.09], [9.487, 7.508, 8.688], [5.807, 1.512, 0.615], [6.302, 4.49, 0.877], [3.375, 4.217, 6.863], [10.287, 10.516, 7.952], [8.305, 1.473, 2.361], [0.744, 4.581, 6.254], [5.712, 1.211, 3.874], [5.656, 9.672, 1.944], [3.246, 0.63, 3.08], [3.602, 4.108, 9.676], [1.183, 6.447, 1.381], [8.671, 6.71, 0.732], [3.424, 5.176, 1.664], [0.698, 8.401, 9.98], [7.099, 0.117, 8.566], [6.301, 6.472, 6.117], [2.446, 9.551, 1.245], [2.827, 1.721, 0.866], [1.924, 0.316, 5.869], [6.655, 7.658, 9.148], [1.544, 7.709, 3.769], [3.535, 9.251, 4.945], [8.037, 5.235, 8.972], [10.574, 2.25, 5.183], [1.827, 8.97, 7.476], [1.633, 6.107, 8.523], [2.158, 0.394, 9.463], [10.387, 8.885, 1.634], [3.534, 7.238, 10.081], [9.302, 7.201, 4.229], [6.411, 9.168, 4.824], [8.518, 2.415, 10.273], [8.288, 9.559, 0.072], [4.108, 1.858, 8.63], [1.165, 3.908, 10.47], [2.734, 5.312, 4.664], [10.322, 0.473, 0.181], [6.462, 2.848, 8.823], [1.446, 2.127, 7.757], [8.323, 9.682, 3.148], [0.668, 7.143, 6.267], [5.345, 4.312, 3.828], [8.834, 4.018, 2.005], [5.362, 0.795, 6.385], [1.208, 3.35, 2.86], [4.58, 7.142, 3.48], [8.106, 8.669, 6.63], [7.175, 5.944, 3.301], [8.644, 5.444, 6.288], [5.48, 5.588, 8.639]], "Sn": [[9.787, 2.805, 3.341], [6.397, 8.86, 0.188], [5.291, 5.736, 2.325], [9.001, 6.059, 2.532], [7.908, 6.892, 7.594], [4.932, 7.818, 5.276], [8.949, 0.619, 9.337], [2.33, 2.496, 9.64], [7.319, 2.779, 1.191], [1.823, 5.291, 2.947], [3.857, 0.612, 5.024], [1.525, 8.886, 5.416], [2.37, 5.564, 10.388], [4.51, 7.384, 8.401], [7.022, 4.902, 5.045], [4.843, 3.741, 8.122], [4.136, 0.199, 1.246], [9.735, 0.826, 6.258]]}}, "structure_relaxed_by_dft": {"cubic_cell_side_angstrom": 10.636, "positions_angstrom": {"Ga": [[9.52, 10.561, 1.945], [8.644, 8.802, 4.795], [2.156, 5.707, 6.708], [1.646, 0.184, 7.741], [8.213, 3.441, 8.684], [1.193, 10.028, 10.612], [9.592, 8.074, 10.571], [10.218, 5.864, 5.416], [5.651, 1.109, 9.315], [1.892, 1.722, 2.477], [1.423, 8.215, 2.052], [6.64, 9.979, 6.771], [6.672, 5.807, 10.165], [0.668, 7.679, 8.223], [6.636, 1.958, 5.347], [6.64, 10.34, 3.373], [4.039, 4.026, 5.076], [1.508, 2.913, 6.096]], "O": [[3.014, 2.482, 4.97], [5.954, 7.001, 0.844], [10.417, 5.09, 3.685], [10.279, 9.753, 5.204], [3.589, 6.923, 6.646], [9.082, 2.115, 7.776], [5.216, 8.791, 7.182], [0.176, 1.044, 2.779], [7.998, 3.173, 4.585], [7.868, 0.566, 5.719], [5.847, 3.551, 6.168], [4.901, 10.008, 10.074], [9.476, 7.507, 8.678], [5.799, 1.504, 0.602], [6.281, 4.479, 0.873], [3.35, 4.19, 6.866], [10.287, 10.493, 7.95], [8.286, 1.465, 2.366], [0.729, 4.576, 6.255], [5.711, 1.231, 3.859], [5.659, 9.665, 1.942], [3.252, 0.613, 3.08], [3.601, 4.109, 9.685], [1.144, 6.43, 1.382], [8.651, 6.708, 0.72], [3.409, 5.192, 1.672], [0.711, 8.389, 9.977], [7.099, 0.111, 8.552], [6.302, 6.475, 6.103], [2.462, 9.537, 1.249], [2.854, 1.739, 0.872], [1.928, 0.324, 5.866], [6.656, 7.658, 9.145], [1.543, 7.678, 3.767], [3.525, 9.238, 4.944], [8.029, 5.233, 8.966], [10.57, 2.256, 5.178], [1.853, 8.96, 7.476], [1.633, 6.099, 8.522], [2.173, 0.393, 9.473], [10.38, 8.879, 1.633], [3.52, 7.238, 10.093], [9.291, 7.184, 4.228], [6.395, 9.173, 4.826], [8.496, 2.402, 10.266], [8.28, 9.566, 0.074], [4.095, 1.858, 8.61], [1.151, 3.899, 10.458], [2.739, 5.312, 4.677], [10.318, 0.484, 0.182], [6.454, 2.848, 8.803], [1.432, 2.126, 7.764], [8.326, 9.663, 3.14], [0.662, 7.143, 6.268], [5.345, 4.307, 3.809], [8.833, 4.013, 1.986], [5.36, 0.807, 6.38], [1.219, 3.364, 2.848], [4.582, 7.136, 3.48], [8.106, 8.662, 6.628], [7.179, 5.936, 3.28], [8.625, 5.431, 6.296], [5.46, 5.601, 8.629]], "Sn": [[9.792, 2.818, 3.337], [6.393, 8.851, 0.193], [5.284, 5.732, 2.316], [9.008, 6.054, 2.515], [7.893, 6.89, 7.591], [4.925, 7.81, 5.277], [8.947, 0.615, 9.329], [2.33, 2.491, 9.642], [7.304, 2.772, 1.194], [1.817, 5.309, 2.965], [3.86, 0.607, 5.017], [1.529, 8.873, 5.416], [2.353, 5.558, 10.389], [4.486, 7.402, 8.408], [7.02, 4.908, 5.031], [4.832, 3.748, 8.122], [4.14, 0.198, 1.243], [9.747, 0.824, 6.253]]}}, "run_times": ["r²SCAN response to a field in our DFT code, 4 runs (99 atoms): 26 to 29 s each on one H100."]}